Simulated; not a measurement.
{"subject": "Segregation of Cu as an interstitial to the (10-11) twin boundary of TaN (WC type)", "series": ["Guests as interstitials at the (10-11) twin boundary of TaN (WC type), in which the guest changes", "Cu as an interstitial at the grain boundaries of TaN (WC type), in which the boundary changes"], "method": "Plane-wave PAW r²SCAN, at a cutoff of 510 eV, with no spin–orbit coupling, zero-point energy or entropy. The periodic cell has 256 sites and one guest for every 0.90 nm² of the boundary, 9.7 Å from its images. Its size is fixed, and its second boundary, whose atoms are held, is 15.5 Å away. The learned potential PET-MAD proposed forms at the boundary from 64 starts. r²SCAN relaxed 4 of those forms, mostly the likeliest to be lowest. The perfect crystal, in a cell of 128 sites, was searched likewise. Throughout, the perfect crystal included, the guest is an added atom. It may prefer another sort of site, which isn't compared here. A guest beside a vacancy wasn't tried, and a large one may lie lower there. Relaxations ran to 0.015 eV/Å, looser than the program's default, on 4 k-points with a Gaussian smearing of 0.25 eV. Each energy is a single point on 21 k-points, at a smearing of 0.15 eV, with a search for lower electronic states, extrapolated to no smearing. In those the program solves a few k-points and interpolates to the rest, which isn't its default, and the search's trials take a coarser mesh. The other cells' meshes are about as dense. The other methods are such single points on r²SCAN's lowest structures, scaled to their own volume of TaN: PBEsol (480 eV, lengths × 0.9954) and RPBE (480 eV, lengths × 1.0098). Neighbours are an element's atoms up to 1.25 times as far as its nearest. A segregation energy is a form's energy less that of the guest's lowest form in the perfect crystal, so a negative one means that the boundary binds it. The perfect crystal's lowest form was also relaxed in r²SCAN in a cell of 432 sites. That changes its lowest energy by -0.13 eV in r²SCAN, and the segregation energies count from there. PBEsol and RPBE take r²SCAN's change. Whether the guest would dissolve or precipitate isn't tested.", "known_errors": "In our tests on 6 cases in conducting compounds, twice the area moved the lowest segregation energy by 0.03 eV on average (3% of the mean size, and at most 0.05 eV), and the change in the work of separation by 0.02 eV on average (2% of the mean size, and at most 0.03 eV). Harder searches on other potentials found a form over 0.05 eV lower, in the bulk or at the boundary, in 1 of 20 random cases, and on the faces in 1 of 20. The wider cells were of NiAl, RuAl and TiN, the searches were in those, ZrN and TaN, and neither had a silicide or an antisite. An added guest in a conducting compound has many forms. ", "lab_check": "Too few measurements could be compared to pass or fail our segregation energies in conducting compounds. Against the only one, a loosely measured free energy in NiAl, r²SCAN bound the guest too strongly, by 438% of the measured size.", "clean_boundary": {"method": "r²SCAN", "crystal": "WC type", "disorientation_deg": 82.79, "energy_J_m2": 1.628, "excess_volume_A": 0.28, "work_of_separation_J_m2": 4.86, "roomiest_hole_radius_A": 2.07, "roomiest_hole_radius_in_the_bulk_A": 1.84, "repeat_in_coincidence_cells": 1, "found_by": "A search of 859 trials on interatomic potentials, ranked by the learned PET-MAD, varied the grains' slide, the boundary's number of atoms and its repeat, at the crystal's composition. r²SCAN relaxed the lowest candidates, and this is the lowest of those that ended soundly, or the simplest that ties with it."}, "in_the_perfect_crystal": [{"form": "interstitial", "r²SCAN": {"nearest_site_of_the_clean_cell_A": 1.69, "guest_to_neighbours_A": {"N": [1.86, 1.86, 1.86], "Ta": [2.36, 2.36, 2.36, 2.36, 2.36, 2.36]}, "guest_Voronoi_volume_A3": 8.2, "largest_move_of_the_host_A": 0.16, "guest_Bader_charge_e": -0.23, "guest_Hirshfeld_moment_muB": 0.0}, "PBEsol": {"guest_Hirshfeld_moment_muB": 0.0}, "RPBE": {"guest_Hirshfeld_moment_muB": 0.0}}], "at_the_boundary": [{"form": "interstitial, 0.6 Å from the plane", "such_places_per_nm2": 8.86, "r²SCAN": {"nearest_site_of_the_clean_cell_A": 1.79, "guest_to_neighbours_A": {"N": [1.92, 1.93, 2.37], "Ta": [2.34, 2.34, 2.37, 2.37, 2.49, 2.5]}, "guest_Voronoi_volume_A3": 9.7, "largest_move_of_the_host_A": 0.17, "guest_Bader_charge_e": -0.41, "guest_Hirshfeld_moment_muB": 0.0, "segregation_energy_eV": -2.9}, "PBEsol": {"guest_Hirshfeld_moment_muB": 0.0}, "RPBE": {"guest_Hirshfeld_moment_muB": 0.0}}, {"form": "interstitial, 0.7 Å from the plane", "such_places_per_nm2": 8.86, "r²SCAN": {"nearest_site_of_the_clean_cell_A": 1.67, "guest_to_neighbours_A": {"N": [1.83, 1.83, 2.25], "Ta": [2.34, 2.34, 2.42, 2.42, 2.45, 2.83, 2.83]}, "guest_Voronoi_volume_A3": 9.6, "largest_move_of_the_host_A": 0.17, "guest_Bader_charge_e": -0.11, "guest_Hirshfeld_moment_muB": 0.0, "segregation_energy_eV": -2.79}}], "lowest_form": {"segregation_energy_eV": {"r²SCAN": -2.9, "PBEsol": -2.76, "RPBE": -2.75}, "agreement": "The methods agree on the sign. In r²SCAN, PBEsol and RPBE the boundary binds the guest. They span 0.15 eV, or 5% of the largest."}, "cohesion": {"method": "The cell is parted at the weakest cut that was found for the clean boundary (others may be as weak) by 13 Å of vacuum, with a dipole correction, and relaxed. The change in the work of separation is the guest's energy on the faces less that in its lowest form at the boundary (Rice and Wang's measure), so a positive one strengthens it and a negative one embrittles it. This is ideal brittle parting, with no plasticity, and it matters only as far as the guest gathers there. r²SCAN relaxed 3 of the potential's forms on the faces.", "lab_check": "Too few measurements could be compared to pass or fail our changes to cohesion in conducting compounds. r²SCAN had the right sign for 0 of 2 guests that mechanical tests find to strengthen NiAl's boundaries, or for 2 of 2 with the guest left where the cut finds it. No other compound was checked.", "doubts": ["Some of these results are doubtful; see the notes after them."], "with_the_guest_in_its_lowest_form_on_or_just_under_either_face": {"form": "added, 1.1 Å beyond the outermost plane of a face that ends in N and Ta", "r²SCAN": {"guest_to_neighbours_A": {"N": [2.02, 2.02], "Ta": [2.6, 2.6, 2.78]}, "largest_move_of_the_host_A": 0.24, "guest_Bader_charge_e": 0.02, "guest_Hirshfeld_moment_muB": 0.01, "change_in_work_function_eV": 0.07, "segregation_energy_eV": -7.32}, "PBEsol": {"guest_Hirshfeld_moment_muB": 0.0}, "RPBE": {"guest_Hirshfeld_moment_muB": 0.0}, "change_in_work_of_separation_eV_per_guest": {"r²SCAN": -4.42, "PBEsol": -4.21, "RPBE": -4.31}, "at_this_coverage": {"r²SCAN": {"J_m2": -0.78, "percent_of_the_clean_work": -16.1}}, "agreement": "The methods agree on the sign. In r²SCAN, PBEsol and RPBE it lowers the work of separation of the boundary. They span 0.21 eV, or 5% of the largest."}, "with_the_guest_left_where_that_cut_finds_it": "the same form", "notes_on_the_results": {"doubts": ["In r²SCAN, PBEsol and RPBE, on the faces, the cell without the guest is magnetic, and the guest can change its moments."]}}, "structure": {"about": "The lowest form at the boundary, relaxed in r²SCAN, in Å, from the guest outwards. The boundary is normal to z.", "cell": [[5.873, 7.691, 0.0], [-5.873, 7.691, 0.0], [0.0, 0.0, 31.073]], "atoms": "Cu 0.00 0.00 0.00; N -1.54 -0.69 0.93; N 1.54 -0.69 0.93; Ta -1.61 1.62 0.50; Ta 1.61 1.62 0.50; Ta -1.54 -0.29 -1.78; Ta 1.54 -0.29 -1.78; N 0.00 -1.82 -1.52; Ta 0.00 -0.18 2.49; Ta 0.00 -2.45 0.52; N -1.50 2.07 -1.52; N 1.50 2.07 -1.52; N 0.00 0.28 -3.31; N 0.00 3.25 0.82; N -1.47 1.49 2.76; N 1.47 1.49 2.76; N 0.00 -2.38 2.77; N -2.95 -1.80 -1.53; N 2.95 -1.80 -1.53; Ta -2.94 -2.33 0.50; Ta 2.94 -2.33 0.50; Ta -2.95 -0.15 2.43; Ta 2.95 -0.15 2.43; Ta 0.00 3.59 -1.65; Ta 0.00 -1.93 -3.62; Ta -1.47 1.94 -3.61; Ta 1.47 1.94 -3.61; Ta 0.00 -4.11 -1.67; N -2.96 0.28 -3.31; N 2.96 0.28 -3.31; N -2.96 3.26 0.84; N 2.96 3.26 0.84; N -4.41 -0.63 0.84; N 4.41 -0.63 0.84; N 0.00 -4.52 0.87; Ta -1.46 3.70 2.42; Ta 1.47 3.70 2.42; N 0.00 -0.21 4.67; N -2.94 -2.36 2.77; N 2.94 -2.36 2.77; Ta -4.44 1.51 0.50; Ta 4.44 1.51 0.50; Ta -4.42 -0.26 -1.66; Ta 4.42 -0.26 -1.66; Ta 0.00 2.00 4.34; Ta -1.47 -4.01 2.43; Ta 1.47 -4.01 2.43; Ta -2.95 3.60 -1.66; Ta 2.95 3.60 -1.66; Ta -1.47 -1.85 4.35; Ta 1.47 -1.85 4.35; Ta -2.95 -1.93 -3.63; Ta 2.95 -1.93 -3.63; N -1.47 -3.57 -3.28; N 1.47 -3.57 -3.28; Ta 0.00 5.37 0.50; N -4.41 1.48 2.77; N 4.41 1.48 2.77; N -1.46 4.12 -3.27; N 1.46 4.12 -3.27; N -2.94 -0.20 4.66; N 2.94 -0.20 4.66; Ta 0.00 0.23 -5.52; N -1.47 -1.41 -5.21; N 1.47 -1.41 -5.21; Ta -2.93 2.00 4.34; Ta 2.94 2.00 4.34; N 0.00 2.44 -5.20; N 0.00 5.33 2.76; N -1.46 -5.64 -1.52; N 1.46 -5.64 -1.52; N 0.00 5.88 -1.51; N -1.47 3.64 4.66; N 1.47 3.64 4.66; Ta -2.94 0.23 -5.52; Ta 2.94 0.23 -5.52; N -1.47 -4.05 4.66; N 1.47 -4.05 4.66; Ta -1.47 0.32 6.25; Ta 1.47 0.32 6.25; N -2.94 2.44 -5.20; N 2.94 2.44 -5.20; Ta -4.41 -1.85 4.34; Ta 4.41 -1.85 4.34; Ta -1.47 -3.62 -5.52; Ta 1.47 -3.62 -5.52; Ta 0.00 5.77 -3.60; N 0.00 1.96 6.56; Ta -1.46 -5.76 -3.61; Ta 1.47 -5.76 -3.61; N -4.41 -1.41 -5.20; N 4.41 -1.41 -5.20; N -1.47 -1.89 6.57; N 1.47 -1.89 6.57; Ta -1.47 4.08 -5.52; Ta 1.47 4.08 -5.52; Ta 0.00 -5.70 4.34; Ta 0.00 -3.53 6.25; N -1.47 0.75 -7.10; N 1.47 0.75 -7.10; N 0.00 -5.25 -5.20; N -2.94 1.96 6.56; N 2.94 1.96 6.56; Ta 0.00 4.16 6.25; Ta -4.40 0.31 6.25; Ta 4.41 0.31 6.25; Ta -1.47 -1.45 -7.42; Ta 1.47 -1.45 -7.42; N 0.00 -3.09 -7.11; Ta -2.94 -3.53 6.25; Ta 2.94 -3.53 6.25; Ta 0.00 2.40 -7.42; Ta 0.00 7.53 2.42; N 0.00 -7.41 -3.27; N -4.41 -1.89 6.56; N 4.41 -1.89 6.56; Ta 0.00 -1.37 8.15; N -2.94 -3.09 -7.11; N 2.94 -3.09 -7.11; Ta -2.94 2.40 -7.42; Ta 2.94 2.40 -7.42; N -4.41 0.75 -7.10; N 4.41 0.75 -7.10; N 0.00 4.60 -7.10; N -1.47 0.27 8.47; N 1.47 0.27 8.47; Ta -1.47 2.48 8.15; Ta 1.47 2.48 8.15; N 0.00 -5.73 6.56; Ta -4.41 -1.45 -7.42; Ta 4.41 -1.45 -7.42; Ta -2.94 -1.37 8.15; Ta 2.94 -1.37 8.15; N 0.00 7.48 4.66; N 0.00 -0.93 -9.01; Ta 0.00 -5.30 -7.42; N 0.00 -3.57 8.47; Ta 0.00 -7.46 -5.52; N 0.00 4.12 8.47; Ta -1.47 0.71 -9.33; Ta 1.47 0.71 -9.33; N -2.94 -0.93 -9.01; N 2.94 -0.93 -9.01; N -4.40 0.27 8.47; N 4.40 0.27 8.47; N -1.47 2.92 -9.01; N 1.47 2.92 -9.01; N -2.94 -3.57 8.47; N 2.94 -3.57 8.47; Ta -1.47 -5.21 8.15; Ta 1.47 -5.21 8.15; Ta 0.00 -3.13 -9.33; Ta 0.00 0.80 10.05; Ta 2.94 -3.13 -9.33; Ta -2.94 -3.13 -9.33; N -1.47 -4.78 -9.01; N 1.47 -4.78 -9.01; Ta 0.00 6.32 8.15; Ta -4.40 0.71 -9.33; Ta 4.41 0.71 -9.33; Ta 0.00 4.56 -9.33; N 0.00 -1.41 10.37; Ta -2.94 0.80 10.05; Ta 2.94 0.80 10.05; Ta -1.47 -3.05 10.05; Ta 1.47 -3.05 10.05; N 1.47 2.43 10.37; N -1.47 2.43 10.37; N -2.94 -1.41 10.37; N 2.94 -1.41 10.37; N 0.00 1.23 -10.91; Ta -1.47 4.64 10.05; Ta 1.47 4.64 10.05; N 0.00 6.76 -9.01; Ta 0.00 -0.97 -11.23; N -1.47 -2.61 -10.91; N 1.47 -2.61 -10.91; N -2.94 1.23 -10.91; N 2.94 1.23 -10.91; Ta -2.94 -0.97 -11.23; Ta 2.94 -0.97 -11.23; Ta -1.47 2.87 -11.23; Ta 1.47 2.87 -11.23; N 1.47 -5.26 10.37; N -1.47 -5.26 10.37; Ta -1.47 -0.90 11.96; Ta 1.47 -0.90 11.96; N 0.00 6.28 10.37; N -1.47 5.08 -10.91; N 1.47 5.08 -10.91; Ta 0.00 -6.89 10.05; Ta -1.47 -4.82 -11.23; Ta 1.47 -4.82 -11.23; N 0.00 0.75 12.29; Ta 0.00 2.95 11.96; N 2.94 0.75 12.29; N -2.94 0.75 12.29; Ta -2.94 2.95 11.96; Ta 2.94 2.95 11.96; N 0.00 -6.46 -10.91; N -1.47 -3.09 12.29; N 1.47 -3.09 12.29; Ta 4.40 -0.90 11.96; Ta -4.40 -0.90 11.96; Ta 0.00 -4.74 11.96; N 1.47 -0.46 -12.80; N -1.47 -0.46 -12.80; Ta 0.00 6.72 -11.23; Ta 0.00 1.19 -13.15; N -1.47 4.60 12.29; N 1.47 4.60 12.29; N 0.00 3.39 -12.80; Ta -1.47 -2.66 -13.15; Ta 1.47 -2.66 -13.15; N 0.00 -4.30 -12.80; Ta -2.94 1.19 -13.15; Ta 2.94 1.19 -13.15; N 4.40 -0.46 -12.80; N -4.40 -0.46 -12.80; N -2.94 3.39 -12.80; N 2.94 3.39 -12.80; Ta 1.47 1.29 13.90; Ta -1.47 1.29 13.90; N 0.00 -6.94 12.29; Ta 0.00 -2.55 13.90; N 1.47 -1.01 14.03; N -1.47 -1.01 14.03; Ta -1.47 5.03 -13.15; Ta 1.47 5.03 -13.15; N 0.00 2.83 14.03; Ta -2.94 -2.55 13.90; Ta 2.94 -2.55 13.90; N -2.94 2.83 14.03; N 2.94 2.83 14.03; Ta 4.40 1.29 13.90; Ta -4.41 1.29 13.90; Ta 0.00 -6.51 -13.15; N 4.40 -1.01 14.03; N -4.41 -1.01 14.03; Ta 0.00 5.14 13.90; N 0.00 -4.86 14.03; N 0.00 -2.20 -14.72; N 1.47 1.65 -14.72; N -1.47 1.65 -14.72; Ta 1.47 -0.49 -15.04; Ta -1.47 -0.49 -15.04; N -2.94 -2.20 -14.72; N 2.94 -2.20 -14.72; Ta 0.00 3.36 -15.04; N 4.40 1.65 -14.72; N -4.41 1.65 -14.72; Ta 0.00 -4.34 -15.04; Ta 4.40 -0.49 -15.04; Ta -4.41 -0.49 -15.04; Ta -2.94 3.36 -15.04; Ta 2.94 3.36 -15.04; N 0.00 5.49 -14.72"}, "run_times": ["relaxations with the learned potential PET-MAD, which propose the guest's sites, 4 runs (128 to 256 atoms): 238 to 684 s each on 16 vCPUs (AMD EPYC).", "r²SCAN relaxation, 3 runs (128 to 129 atoms): 194 to 352 s each on 8 vCPUs (AMD EPYC, Intel Xeon).", "r²SCAN single point, with a search for lower electronic states, in the DFT code, 2 runs (128 to 129 atoms): 39 to 44 s each on one H200.", "PBEsol stresses of the perfect crystal, for its lattice, in the DFT code (2 atoms): 7 s on 16 vCPUs (AMD EPYC).", "PBEsol single point, with a search for lower electronic states, in the DFT code, 5 runs (129 to 257 atoms): 32 to 202 s each on one H100.", "PBEsol single point, with a search for lower electronic states, in the DFT code (128 atoms): 30 s on one H200.", "RPBE stresses of the perfect crystal, for its lattice, in the DFT code (2 atoms): 10 s on 16 vCPUs (AMD EPYC).", "RPBE single point, with a search for lower electronic states, in the DFT code, 5 runs (129 to 257 atoms): 26 to 295 s each on one H100.", "RPBE single point, with a search for lower electronic states, in the DFT code (128 atoms): 25 s on one H200.", "r²SCAN relaxation, 6 runs (256 to 257 atoms): 509 to 2,367 s each on 16 vCPUs (AMD EPYC, AMD EPYC 9755, Intel Xeon).", "r²SCAN single point, with a search for lower electronic states, in the DFT code (256 atoms): 4,466 s on 32 vCPUs (Intel Xeon).", "r²SCAN single point, with a search for lower electronic states, in the DFT code, 10 runs (129 to 433 atoms): 50 to 598 s each on one H100.", "r²SCAN relaxation (256 atoms): 152 s on one H200.", "r²SCAN relaxation, 7 runs (256 to 433 atoms): 31 to 152 s each on one H100.", "r²SCAN single point, with a search for lower electronic states, in the DFT code (128 atoms): 491 s on 16 vCPUs (AMD EPYC)."]}